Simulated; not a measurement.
{"formula": "Bi3TiNbO9", "space_group": "I4mm", "property": "refractive index and optical absorption", "method": {"name": "r²SCAN with spin–orbit coupling, by independent particles, with the shift that would give HSE06's gap without the coupling, and without excitons, local fields or phonons", "program": "dft", "known_error": "In our tests it missed 15 measured gaps of compounds of Tl, Pb or Bi by 0.4 eV on average, mostly too low, and eight refractive indices were 4% too high."}, "notes": ["Each transition is smeared by 0.1 eV, which limits how well an onset is placed.", "The onsets share the error of HSE06's gap. In our tests on 25 oxides of early transition metals to which it gave 2 to 4 eV, HSE06 missed the measured gap, mostly an edge of absorption, by 0.4 eV on average, and was usually too wide.", "The remaining notes are on the crystal's structure and ground state.", "With spin–orbit coupling a gap in r²SCAN is usually too narrow, so it needn't be nearer the real one than the gap without."], "values": {"refractive_index_at_long_wavelengths": 2.5, "electronic_permittivity": 6.23, "refractive_index_at_589_nm": 2.62, "refractive_index_at_589_nm_by_polarisation": {"across c": 2.67, "along c": 2.51}, "birefringence_at_long_wavelengths": 0.13, "birefringence_at_589_nm": 0.159, "abbe_number": 17, "onset_of_direct_absorption_at_1_per_μm_eV": 3.55, "onset_above_band_gap_eV": 0.75, "onset_of_direct_absorption_at_10_per_μm_eV": 3.98, "direct_absorption_at_589_nm_per_μm": 0, "efficiency_of_an_ideal_solar_cell_0.5_μm_thick_by_direct_absorption_percent": 0.8}, "structure": {"cell": {"a": 3.836, "c": 24.955}, "sites": [["Bi", "2a", 0, 0, 0], ["Bi", "2a", 0, 0, 0.1874], ["Bi", "2a", 0, 0, 0.3995], ["Ti", "2a", 0, 0, 0.6097], ["Nb", "2a", 0, 0, 0.7863], ["O", "2a", 0, 0, 0.5388], ["O", "2a", 0, 0, 0.6994], ["O", "2a", 0, 0, 0.862], ["O", "4b", 0, 0.5, 0.1251], ["O", "4b", 0, 0.5, 0.2762], ["O", "4b", 0, 0.5, 0.4501]], "relaxed_in": "r²SCAN", "starting_structure": "a calculated one from the Materials Project"}, "ground_state": {"method": "r²SCAN", "program": "dft", "energy_above_hull_meV_per_atom": 56, "magnetic_order": "none"}, "notes_on_the_results": {"notes": ["Every transition is moved up by 0.98 eV, which without the coupling would make the least direct gap 3.72 eV, as in HSE06. The coupling narrows r²SCAN's least direct gap by 0.17 eV, to 2.57 eV, which the shift makes 3.55 eV. It narrows r²SCAN's band gap by 0.19 eV, and the same change turns the 2.99 eV in HSE06 into 2.81 eV.", "Some polarisation reaches 1 per μm at 3.55 eV, and at 3.65 eV all of them do, a spread of 0.10 eV. By axis, it is first reached at 3.55 eV across c and 3.65 eV along c.", "Up to 11 eV, the mean ε₂, smoothed by 0.1 eV, has peaks of 9.8 at 5.9 eV and 7.9 at 8.2 eV.", "Sunlight (AM1.5G) offers 3.0 mA/cm² above the band gap of 2.81 eV, of which a film 500 nm thick on a mirror, with no reflection at its front, absorbs 0.3 by direct transitions. With only the radiative loss of a perfect absorber with that gap, a film's efficiency would be 0.8%. With so indirect a gap a real film also absorbs with a phonon's help, as silicon does, and could be far more efficient.", "Without the coupling, by the same functional and shift, absorption would reach 1 per μm at 4.29 eV, which is 1.30 eV above its band gap of 2.99 eV; the index at 589 nm would be 2.53; the Abbe number would be 21.2; a film's efficiency would be 0.0%.", "The remaining notes are on the crystal's structure and ground state.", "The crystal lies 56 meV per atom above another structure of this formula, one from the Materials Project in space group P2_1.", "Without spin–orbit coupling, a wide gap in r²SCAN of an oxide of Bi is typically within about 10% of the measured edge of absorption."]}, "run_times": {"this_property": ["r²SCAN single point (14 atoms, 200 k-points): 14 s on 4 vCPUs (AMD EPYC).", "HSE06 single point with band energies (14 atoms, 49 k-points, bands at 4 k-points): 20 s on 16 vCPUs (AMD EPYC).", "r²SCAN+SOC single point with band energies (14 atoms, 49 k-points, with a search for the band edges over many further k-points): 18 s on 16 vCPUs (AMD EPYC).", "r²SCAN+SOC single point with independent-particle optics (14 atoms, 81 k-points, 10,125-point k-mesh for the optics, 226 bands): 19 min on 16 vCPUs (AMD EPYC).", "r²SCAN single point with independent-particle optics (14 atoms, 81 k-points, 10,125-point k-mesh for the optics, 113 bands): 2.5 min on 16 vCPUs (AMD EPYC).", "r²SCAN single point with independent-particle optics (14 atoms, 100 k-points, 50-point k-mesh for the optics, 113 bands, k·p interpolation between the k-points): 71 s on 4 vCPUs (AMD EPYC).", "Together these used 6.0 vCPU-hours."]}}